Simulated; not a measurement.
{"formula": "CsNaTlSb", "space_group": "R3m", "property": "band gap", "method": {"name": "HSE06, without phonons or spin–orbit coupling, but for the values that name the coupling", "program": "dft", "known_error": "In our tests on 56 compounds of Tl, Pb or Bi, HSE06 without spin–orbit coupling missed the measured gap by 0.5 eV on average, and was usually too wide."}, "notes": ["HSE06's band edges were sought on its k-mesh, at points where the ground state's bands lie at or near their edges, and where its own levels pointed to a narrower gap. So a place that symmetry doesn't fix is usually taken from those bands, and is only rough.", "The change that spin–orbit coupling makes to the gap is from HSE06 made self-consistent with it.", "In our tests on 16 gaps under 4 eV, HSE06 with the coupling was 0.2 eV narrower than measured on average, and it can be 1 eV narrower in an ionic crystal.", "Coordinates of k are in the reciprocal axes of the conventional cell."], "structure": {"cell": {"a": 5.186, "c": 20.263}, "sites": [["Cs", "3a", 0, 0, 0], ["Na", "3a", 0, 0, 0.4734], ["Tl", "3a", 0, 0, 0.2104], ["Sb", "3a", 0, 0, 0.8005]], "relaxed_in": "r²SCAN+rVV10", "starting_structure": "a calculated one from the Alexandria database"}, "values": {"band_gap_eV": 1.07, "gap_type": "indirect", "valence_top_at": "near k = (0.07, 0.07, 1.5)", "conduction_bottom_at": "near k = (0.31, 0, 0.35)", "least_direct_gap_eV": 1.37, "least_direct_gap_at": "near k = (0.12, 0, 1.04)", "band_gap_with_spin_orbit_eV": 0.75, "least_direct_gap_with_spin_orbit_eV": 0.95}, "ground_state": {"method": "r²SCAN+rVV10", "program": "dft", "energy_above_hull_meV_per_atom": 38, "band_gap_eV": 0.88, "band_gap_with_spin_orbit_eV": 0.6, "magnetic_order": "none"}, "run_times": {"this_property": ["HSE06 single point with band energies, 2 runs (4 atoms): 12 s (25 k-points, bands at 4 k-points) and 30 s (108 k-points, bands at 6 k-points) on 16 vCPUs (Intel Xeon).", "HSE06+SOC single point with band energies (4 atoms, 25 k-points, bands at 4 k-points): 84 s on 16 vCPUs (Intel Xeon).", "Together these used 34 vCPU-minutes."]}}